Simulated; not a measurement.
{"formula": "PrZnPO", "space_group": "R-3m", "property": "lattice thermal conductivity", "of": {"temperature_K": 600}, "method": {"name": "the phonons' Boltzmann equation with three-phonon, four-phonon and isotope scattering, and wave-like tunnelling between branches, on forces from r²SCAN", "program": "Our DFT code, phono3py 4.13 and FourPhonon 1.3, with our own scripts for the force constants", "known_error": "In our test of r²SCAN near 300 K on 7 crystals with such strongly damped phonons, it was typically a factor of 1.4 from the measured value, and mostly too low."}, "notes": ["The crystal is taken as perfectly ordered, and any mixing of its elements on one kind of site, as in a solid solution, would usually lower the conductivity, and greatly if their masses differ widely.", "The conductivity is a mean over directions, for the perfect lattice as it is at 0 K, whether or not that survives to this temperature.", "The force constants were fitted to the forces in 108 randomly displaced supercells, with Born charges found by perturbation theory in our DFT code with r²SCAN.", "The strongest bonds set the cubic forces' share, which says little of a loosely held atom.", "The carriers' medians are weighted by the heat that each mode carries, and that of the free path needn't be the product of the other two. These medians follow whichever modes still carry the heat, so more scattering can raise them.", "Branches are counted from the lowest at each wavevector.", "The phonons' mesh has 1,521 wavevectors, and a listed mode's share of the heat is that of all its equivalent wavevectors together. The modes nearest Γ also stand for the longer waves that the mesh misses, so their shares, and those of the lowest frequencies, depend on the mesh.", "Tunnelling between branches is in the conductivity, and is left out of the shares of the heat and of the medians.", "The 4f levels of Pr, which scatter phonons and hold heat in a real crystal, are left out.", "Wavevectors q are in the reciprocal axes of the conventional cell.", "Our tests of these vibrations against measurement had no crystal with a partly filled 4f shell in the core.", "The remaining notes are on the crystal's structure and ground state.", "Pr is calculated as trivalent, with its 4f electrons held in the core, so their moment and levels are left out. Its PAW file is pslibrary's, regenerated with an added f projector that was set by agreement with VASP.", "Pr's filled 4f level can really lie above the anions' bands, and narrow the gap greatly.", "The gap in r²SCAN is typically 20 to 30% too narrow, by our tests."], "caution": "Some of these results are doubtful; see the notes after them.", "values": {"conductivity_W_per_m_K": 4.6, "conductivity_by_axis_W_per_m_K": {"a": 5.3, "b": 5.3, "c": 3.0}, "isotopically_pure_conductivity_W_per_m_K": 4.6, "conductivity_in_100_nm_grains_W_per_m_K": 3.0, "conductivity_by_axis_within_one_100_nm_grain_W_per_m_K": {"a": 3.7, "b": 3.7, "c": 1.7}, "frequency_below_which_heat_is_carried_in_100_nm_grains_cm-1": {"50%": 74, "90%": 138}, "percent_of_heat_by_the_lowest_three_branches_in_100_nm_grains": 67, "lattice_thermal_diffusivity_mm2_per_s": 2.1, "isochoric_heat_capacity_MJ_per_m3_K": 2.21, "heat_carriers": {"median_free_path_nm": 37, "median_speed_km_per_s": 2.8, "median_lifetime_ps": 12, "percent_of_heat_capacity_that_carries_half_the_heat": 0.75}, "frequency_below_which_heat_is_carried_cm-1": {"50%": 55, "90%": 119}, "percent_of_heat_by_frequency_cm-1": {"0 to 20": 6, "20 to 40": 21, "40 to 60": 27, "60 to 80": 15, "80 to 100": 14, "100 to 120": 7, "120 to 140": 3, "140 to 160": 2, "over 160": 4}, "percent_of_heat_by_branch": {"1": 28, "2": 24, "3": 25, "4": 4, "5": 4, "6": 2, "7 to 24": 13}, "modes_that_carry_the_most_heat": [{"branch": 3, "at": "q = (0, 1/13, 1/3)", "equivalent_wavevectors": 6, "frequency_cm-1": 44, "speed_km_per_s": 5.3, "lifetime_ps": 35, "percent_of_heat": 4.7}, {"branch": 3, "at": "q = (1/13, 0, 0)", "equivalent_wavevectors": 6, "frequency_cm-1": 41, "speed_km_per_s": 5.5, "lifetime_ps": 27, "percent_of_heat": 4.7}, {"branch": 1, "at": "q = (1/13, 0, 1/3)", "equivalent_wavevectors": 6, "frequency_cm-1": 24, "speed_km_per_s": 2.8, "lifetime_ps": 83, "percent_of_heat": 3.1}, {"branch": 2, "at": "q = (1/13, 0, 0)", "equivalent_wavevectors": 6, "frequency_cm-1": 22, "speed_km_per_s": 2.9, "lifetime_ps": 54, "percent_of_heat": 2.5}, {"branch": 3, "at": "q = (0, 0, 1/3)", "equivalent_wavevectors": 2, "frequency_cm-1": 20, "speed_km_per_s": 5.5, "lifetime_ps": 97, "percent_of_heat": 2.2}, {"branch": 2, "at": "q = (1/13, 0, 1/3)", "equivalent_wavevectors": 6, "frequency_cm-1": 25, "speed_km_per_s": 3.1, "lifetime_ps": 48, "percent_of_heat": 2.1}, {"branch": 1, "at": "q = (1/13, 0, 0)", "equivalent_wavevectors": 6, "frequency_cm-1": 22, "speed_km_per_s": 3.0, "lifetime_ps": 42, "percent_of_heat": 2.1}, {"branch": 3, "at": "q = (1/13, 0, 1/3)", "equivalent_wavevectors": 6, "frequency_cm-1": 44, "speed_km_per_s": 5.3, "lifetime_ps": 16, "percent_of_heat": 2.1}], "heat_capacity_weighted_anharmonic_linewidth_percent_of_frequency": 4.0, "cubic_forces_at_classical_thermal_displacements_percent_of_harmonic": 26, "four_phonon_percent_of_heat_carrying_phonons_scattering": 12, "tunnelling_percent_of_conductivity": 5}, "structure": {"cell": {"a": 4.004, "c": 31.35}, "sites": [["Pr", "6c", 0, 0, 0.1182], ["Zn", "6c", 0, 0, 0.304], ["P", "6c", 0, 0, 0.3847], ["O", "6c", 0, 0, 0.195]], "relaxed_in": "r²SCAN", "starting_structure": "a calculated one from the Materials Project"}, "ground_state": {"method": "r²SCAN", "program": "our DFT code", "energy_above_hull_meV_per_atom": 0, "magnetic_order_without_4f_moments": "none"}, "notes_on_the_results": {"notes": ["The conductivity would be 15% higher without four-phonon scattering, and 1% lower in the relaxation-time approximation.", "Our own correction for the longest sound waves, which phono3py's mesh samples poorly, gives 10% of the conductivity.", "The grains' walls are taken to scatter every phonon. The conductivity in grains includes 0.21 W/(m K) of tunnelling, which was calculated again with the walls' scattering added to the modes' widths. The values by axis within one grain include tunnelling.", "Tunnelling isn't calculated again for the mean values without four-phonon scattering and with one isotope of each element, but is held at 0.21 W/(m K).", "By the fitted force constants, the lowest optical mode at Γ is 75 cm⁻¹, moving the atoms mostly perpendicular to c, with 51% of its kinetic energy on Zn, 28% on Pr and 21% on P; and the lowest mode of the waves that double the cell, at q = (0, 0, 3/2), is 35 cm⁻¹, moving the atoms mostly perpendicular to c, with 72% of its kinetic energy on Pr and 13% on Zn. Under 40 cm⁻¹ the fit can be off by tens of cm⁻¹, and can hide a weak instability. A mode can be low because its atoms are heavy, so these shares needn't show which atom is held most loosely.", "At 600 K its phonons are strongly damped. Heat then also shifts their frequencies, which is left out, and can change the value by a third or more.", "A separate calculation of its harmonic spectrum, by frozen waves, found no imaginary mode at its own wavevectors.", "The remaining notes are on the crystal's structure and ground state.", "Learned potentials relaxed some other structures of this formula and put them higher, and DFT didn't calculate them, so one may still be lower."]}, "run_times": {"this_property": ["Drawing of randomly displaced supercells: 1 s on 4 vCPUs (Intel Xeon).", "Our DFT code, r²SCAN single point, 80 runs: from 14 s (24 atoms, 18 k-points) to 30 s (32 atoms, 12 k-points) on 4 vCPUs (AMD EPYC), summing to 30 min.", "Our DFT code, r²SCAN single point, 32 runs: from 7 s (40 atoms, 12 k-points) to 23 s (40 atoms, 36 k-points) on 16 vCPUs (AMD EPYC), summing to 6.2 min.", "Our DFT code, r²SCAN DFPT permittivity and Born charges with their ground state (8 atoms, 169 k-points, 784-point k-mesh for the field's response in a reduced basis, 1,568-point k-mesh for the sum of the electric susceptibility): 3.8 min on 16 vCPUs (AMD EPYC).", "phono3py and FourPhonon, phonon Boltzmann transport with three-phonon scattering and randomly sampled four-phonon processes, after a fit of force constants to given forces (8 atoms, 1,521 three-phonon q-points): 2.9 min on 16 vCPUs (Intel Xeon).", "Together these used 5.4 vCPU-hours."]}}